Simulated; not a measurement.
{"formula": "Ca2ThSi8O20", "space_group": "I422", "property": "point defect", "of": {"defect": "Nb on Th's site"}, "method": {"name": "DD-RSH-CAM supercell at one k-point, with the atoms held where r²SCAN left them after a search in PBEsol, and corrected for its size, with a higher spin's energy counted from its closed shell's by a second code", "program": "VASP 6.6.1, with our DFT code for the band gap and the permittivities, our DFT code for the energy of a higher spin against its closed shell, and pydefect 0.10.1 for the correction", "known_error": "Seventeen donors' levels were 0.19 eV from measured ones on average, but the six deeper than 0.1 eV were 0.4 off and the worst 1.7. None of those checks against measurement had a state whose energy was counted from its closed shell's by a second code, as one is here."}, "notes": ["Charges from +1 to −1 were calculated, in a supercell of 124 atoms whose images lie 10.6 Å apart. There, at one mean-value k-point, away from Γ, VASP relaxed ten defect structures with PBEsol, and then, with r²SCAN, the best at each charge that the defect held. A relaxation stops, often at its first step in the second functional, once it is predicted to gain under 4 meV more in the first or 8 meV in the second, and that gain is counted. One that runs out of steps may have up to 50 meV left. The size correction (after Kumagai and Oba) uses a static permittivity of 6.1 to 7.1 by axis.", "Where Nb has a partly filled d or f shell, its levels are less sure, since its structures and spins come from semilocal functionals, and a hybrid too can misplace such a shell.", "The remaining notes are on the crystal's structure and ground state.", "The gap in r²SCAN is typically 20 to 30% too narrow, by our tests."], "values": {"host_band_gap_eV": 9.36, "stable_charges": [1, 0, -1], "transition_levels": [{"charges": "+1/0", "above_valence_band_eV": 3.85, "below_conduction_band_eV": 5.51}, {"charges": "0/-1", "above_valence_band_eV": 6.41, "below_conduction_band_eV": 2.95}]}, "structure": {"cell": {"a": 7.478, "c": 15.041}, "sites": [["Ca", "4c", 0, 0.5, 0], ["Th", "2a", 0, 0, 0], ["Si", "16k", 0.1674, 0.2479, 0.6474], ["O", "8j", 0.2037, 0.7037, 0.25], ["O", "16k", 0.0485, 0.2463, 0.3733], ["O", "16k", 0.106, 0.2569, 0.9193]], "relaxed_in": "r²SCAN", "starting_structure": "a measured one from the Crystallography Open Database"}, "ground_state": {"method": "r²SCAN", "program": "our DFT code", "energy_above_hull_meV_per_atom": 0, "magnetic_order": "none"}, "notes_on_the_results": {"notes": ["VASP then ran DD-RSH-CAM on three of the defect's structures and on the perfect cell, with the atoms held. Those are the states that were stable in r²SCAN or might become so, with any other spin that lay lowest in PBEsol but that neither of the two could hold, and the hybrid hasn't tested any other charge. The valence-band top is the perfect cell's highest level, moved by r²SCAN's step from its k-point to the true top, and the gap of 9.4 eV is DD-RSH-CAM's by our DFT code. These values leave out spin–orbit coupling, which hardly changes the ground state's gap. DD-RSH-CAM's share of exact exchange falls from 100% at short range to 38% at long range, which is the inverse of the crystal's electronic permittivity, and is half way between at 0.3 Å. Where a band edge is made of f levels, DD-RSH-CAM's gap can be far too wide. In our tests of CeO₂ and ThO₂, whose f shells are empty, it is 5.0 and 7.3 eV, where HSE06 gives 3.6 and 6.1.", "As the Fermi level rises through the gap, the defect's charge goes from +1 to 0, then −1. (+1/0) lies 3.85 eV above the valence-band top and 5.51 eV below the conduction-band bottom. (0/−1) lies 6.41 eV above the valence-band top and 2.95 eV below the conduction-band bottom.", "At a charge of +1, it has 8 O at 2.20 Å, where Th had 8 O at 2.41 Å. At a charge of 0, with one unpaired electron and 99% of the atoms' spin on one Nb, it has 8 O at 2.25 Å, where Th had 8 O at 2.41 Å. At a charge of −1, with two unpaired electrons and 86% of the atoms' spin on one Nb, it has 8 O at 2.25 to 2.44 Å, where Th had 8 O at 2.41 Å.", "Where a closed shell's last filled and first empty orbitals lay close in energy and were at least partly localised, our DFT code relaxed it in r²SCAN both without spin and as a triplet. For the charge of −1, where they lay 0.46 eV apart, the triplet was then relaxed in VASP too, and there it lies 0.74 eV lower than the closed shell, and so takes its place. Our DFT code then ran DD-RSH-CAM on both spins, each held at its own structure in r²SCAN. The higher spin's energy is VASP's for the closed shell plus our DFT code's difference, and its atoms' spins are our DFT code's, by Hirshfeld's partition. In DD-RSH-CAM the triplet at −1 is 1.01 eV lower than the closed shell, and takes its place. No state with opposed spins and no net moment was sought.", "Each charge's spin was chosen at a k-point that splits degenerate levels, and in PBEsol unless another came close there or a triplet was run as above, so a higher one may be the true one. Only the nearest neighbours are listed, so longer bonds may be left out."]}, "run_times": {"this_property": ["Our DFT code, r²SCAN DFPT permittivity and Born charges with their ground state (31 atoms, 3×3×3 k-mesh, further k-points of its own for the field's response): 17 s on 16 vCPUs (AMD EPYC).", "Our DFT code, RPA@r²SCAN dielectric matrix at one q-point with its ground state (31 atoms, 4 k-points, 1,754 empty bands, 150 eV screening cutoff): 3.2 min on 16 vCPUs (Intel Xeon).", "Our DFT code, DD-RSH-CAM single point (31 atoms, 16 k-points): 67 s on 16 vCPUs (Intel Xeon).", "Our DFT code, r²SCAN single point (31 atoms, 3×3×3 k-mesh): 19 s on 4 vCPUs (AMD EPYC).", "Our DFT code, HSE06 single point (31 atoms, 16 k-points): 49 s on 16 vCPUs (AMD EPYC).", "Our DFT code, r²SCAN single point with band energies (31 atoms, 75 k-points, bands at 4 k-points): 32 s on 4 vCPUs (AMD EPYC).", "Our DFT code, r²SCAN DFPT Γ-point phonons, permittivity and Born charges with their ground state (31 atoms, 3×3×3 k-mesh, further k-points of its own for the field's response): 73 s on 16 vCPUs (AMD EPYC).", "pydefect, finite-size charge corrections, 15 runs: 2 to 6 s each on 4 vCPUs, summing to 52 s.", "Our DFT code, r²SCAN relaxation of a supercell's atoms, to compare its spins (124 atoms, 1 k-point, 3 steps): 4.6 min on 4 vCPUs (Intel Xeon).", "Our DFT code, r²SCAN relaxation of a supercell's atoms, to compare its spins (124 atoms, 1 k-point, spin-polarised, 9 steps): 11 min on 16 vCPUs (Intel Xeon).", "Our DFT code, DD-RSH-CAM single point of a supercell, to compare its spins, 2 runs (124 atoms, 1 k-point): 28 min and 39 min (spin-polarised) on 4 vCPUs (Intel Xeon).", "Its runs, timed or not, include those on the perfect crystal, and the semilocal search for the defect's structures."]}}